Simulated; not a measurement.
{"formula": "Li2UBr6", "space_group": "C2/m", "property": "electric field gradients and quadrupole couplings", "method": {"name": "r²SCAN+U (U = 1 eV on uranium)", "program": "dft", "known_error": "In our tests on 74 crystals, none a known magnet or with a U, 83 quadrupole couplings lay typically 10% from the measured ones, but small ones can be far off, and in four salts with nearly degenerate d orbitals Fe's Mössbauer splittings were mostly 1.6 to 3 times too large."}, "notes": ["The gradients are for atoms at rest. Vzz is the tensor's principal value of largest size. A coupling is the size of eQVzz/h, for the isotope's tabulated quadrupole moment Q (Stone, IAEA, INDC(NDS)-0833, 2021). A site's number counts its element's sites in the structure's order.", "Spin–orbit coupling is left out, which can move the gradients at and beside U. In our tests it moved some heavy elements' by next to nothing, and Bi's in Bi₂Se₃ by over half.", "The gradients are those of the magnetic state, whose order, uneven filling of the orbitals or slight distortion can give a site a gradient or an asymmetry that the structure's symmetry forbids. Where it makes a site's atoms differ, the largest is given. An NQR line leaves out the hyperfine field of that order, which would split it.", "The remaining notes are on the crystal's structure and ground state.", "The ground state's moments on uranium are the spins alone, without the orbital moments that spin–orbit coupling brings. The real moments on uranium, and their order, may be quite different, or they may vanish.", "In our tests on UO₂, CeO₂ and CeF₃, the gap in r²SCAN+U was about 1 to 3 eV too narrow (against the measured gaps in Chen and Kaltsoyannis, J. Phys. Chem. C 126, 11426, 2022; Lukens et al., Chemical Science, 2023; and Itoh et al., Journal of Luminescence, 2009).", "With spin–orbit coupling a gap in r²SCAN+U is usually too narrow, so it needn't be nearer the real one than the gap without.", "r²SCAN+U can choose the wrong magnetic order, or give one to a crystal that really has none."], "caution": "Some of these results are doubtful; see the notes after them.", "values": {"sites": {"Li": {"Vzz_1e21_V_per_m2": -0.047, "asymmetry": 0.32, "isotope": "7Li", "quadrupole_coupling_size_MHz": 0.046, "highest_NQR_line_MHz": 0.023}, "U": {"Vzz_1e21_V_per_m2": null}, "Br1": {"Vzz_1e21_V_per_m2": 6.24, "asymmetry": 0.01, "Vzz_axis": "towards a neighbouring U", "isotope": "79Br", "quadrupole_coupling_size_MHz": 46.6, "highest_NQR_line_MHz": 23.3}, "Br2": {"Vzz_1e21_V_per_m2": 11.8, "asymmetry": 0.8, "Vzz_axis": "along its bonds to Li and U", "isotope": "79Br", "quadrupole_coupling_size_MHz": 88.0, "highest_NQR_line_MHz": 48.4}}}, "structure": {"cell": {"a": 7.007, "b": 11.881, "c": 6.995, "beta": 110.96}, "sites": [["Li", "4g", 0, 0.1566, 0], ["U", "2c", 0, 0, 0.5], ["Br", "4i", 0.24, 0, 0.2535], ["Br", "8j", 0.2315, 0.1655, 0.7641]], "relaxed_in": "r²SCAN+U (U = 1 eV on uranium)", "starting_structure": "a calculated one from the Open Quantum Materials Database"}, "ground_state": {"method": "r²SCAN+U", "program": "dft", "energy_above_hull_meV_per_atom": 22, "magnetic_order": "ferromagnetic", "kind_of_order_is_decided_in_this_method": false}, "notes_on_the_results": {"notes": ["In 10²¹ V/m², Vzz comes out as +4.99 (asymmetry 0.81) at U. That isn't given as a value, since the f shell may be partly filled, and this calculation can't be relied on for which of its orbitals are filled.", "By Löwdin's projections, Br1's p orbital along the axis of Vzz holds 1.73 electrons, and the two across it 1.84 each on average; Br2's p orbital along the axis of Vzz holds 1.72 electrons, and the two across it 1.85 each on average. These counts move charge from anions to cations, so they compare only between sites with like neighbours, and to about 0.03 electron. In our tests an imbalance of under 0.2 electron followed the gradient poorly.", "Where the asymmetry is near 1, Vzz's sign and axis say little.", "The remaining notes are on the crystal's structure and ground state.", "The crystal lies 22 meV per atom above another structure of this formula, one from the Materials Project in space group P-31c.", "The magnetic order is undecided, since the lowest states are too close to rank with confidence.", "The gap depends on the order: in r²SCAN+U and on the same k-points, another state, with opposed spins and no net moment, has a gap that is 0.14 eV wider.", "The electrons with a U may settle in several states, and this is the lowest that a search found in this cell."]}, "run_times": {"this_property": ["r²SCAN+U single point with electric field gradients (9 atoms, 160 k-points, spin-polarised): 34 s on 16 vCPUs (AMD EPYC).", "r²SCAN+U single point (9 atoms, 160 k-points, spin-polarised): 29 s on 16 vCPUs (AMD EPYC).", "Together these used 17 vCPU-minutes."]}}